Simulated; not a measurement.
{"formula": "TiNb14In", "space_group": "P4/mmm", "property": "Bader charges", "method": {"name": "r²SCAN, with Bader's analysis of the density", "program": "our DFT code", "known_error": "In our tests on over 100 crystals, our DFT code's and VASP's mean charges of an element differed by 0.01 e in the median, and by about 0.3 e at most, in perchlorates, where our DFT code's match a calculation with all the electrons."}, "notes": ["Sites are numbered by element in the order of the structure's list, and are given only where an element's atoms differ by 0.05 e or more.", "A Bader charge is not an oxidation state: in a salt it's usually smaller, and in an alloy it also counts how the atoms share the space.", "Our own script averages the atoms' charges, and gives any maximum of the density on a bond between two like atoms of a non-metal or metalloid to those atoms.", "Electrons between the atoms, as in an electride, count as an atom's unless the density has a maximum there."], "structure": {"cell": {"a": 6.631, "c": 6.613}, "sites": [["Ti", "1a", 0, 0, 0], ["Nb", "1b", 0, 0, 0.5], ["Nb", "1d", 0.5, 0.5, 0.5], ["Nb", "2e", 0, 0.5, 0.5], ["Nb", "2f", 0, 0.5, 0], ["Nb", "8r", 0.2438, 0.2438, 0.2589], ["In", "1c", 0.5, 0.5, 0]], "relaxed_in": "r²SCAN", "starting_structure": "a calculated one from the Alexandria database"}, "values": {"mean_charges_e": {"Ti": 0.94, "Nb": -0.01, "In": -0.77}, "charges_of_unlike_sites_e": {"Nb1": -0.19, "Nb2": 0.02, "Nb3": 0.07, "Nb4": -0.05, "Nb5": 0.0}, "mean_basin_volumes_Å3": {"Ti": 12.0, "Nb": 18.4, "In": 21.7}}, "ground_state": {"method": "r²SCAN", "program": "our DFT code", "energy_above_hull_meV_per_atom": 29, "magnetic_order": "none"}, "run_times": {"this_property": ["Our DFT code, r²SCAN single point with Bader charges (16 atoms, 686 k-points): 17 s on 16 vCPUs (AMD EPYC)."]}}